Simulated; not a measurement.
{"formula": "TbFe6Sn6", "space_group": "Cmcm", "property": "electric field gradients and quadrupole couplings", "method": {"name": "r²SCAN", "program": "our DFT code", "known_error": "In our tests on 74 crystals, none a known magnet or with a U, 83 quadrupole couplings lay typically 10% from the measured ones, but small ones can be far off, and in four salts with nearly degenerate d orbitals Fe's Mössbauer splittings were mostly 1.6 to 3 times too large."}, "notes": ["The gradients are for atoms at rest. Vzz is the tensor's principal value of largest size. A site's number counts its element's sites in the structure's order.", "Spin–orbit coupling is left out, which can move the gradients at and beside Sn. In our tests it moved some heavy elements' by next to nothing, and Bi's in Bi₂Se₃ by over half.", "The gradients are those of the magnetic state, whose order, uneven filling of the orbitals or slight distortion can give a site a gradient or an asymmetry that the structure's symmetry forbids. Where it makes a site's atoms differ, the largest is given.", "In our tests on five metals of lanthanides with 4f in the core, each relaxed in both codes, our DFT code's and VASP's gradients at atoms other than the lanthanide and Pt differed by up to a quarter, and small ones and their asymmetries by more.", "The remaining notes are on the crystal's structure and ground state.", "Tb is calculated as trivalent, with its 4f electrons held in the core, so their moment and levels are left out. Its PAW file is pslibrary's, regenerated with an added f projector that was set by agreement with VASP.", "r²SCAN puts the magnetic metals Cr, Fe and Co too low in energy beside many of their compounds, so one that has been made can seem unstable, most of all where that element is among its competing phases. r²SCAN puts grey tin, the reference for Sn, about 0.1 eV per atom too far below white tin, the metal (against the real difference in Mehl et al., arXiv:2010.07168). So a metal's formation energy can be about 0.1 eV too high for each Sn atom, as our fit to measured intermetallics also finds, with a wide scatter. That changes its energy above the hull only where elemental Sn is a competing phase.", "r²SCAN can give a metal moments that are too large, or that the real one lacks, and can choose the wrong order."], "caution": "Some of these results are doubtful; see the notes after them.", "values": {"sites": {"Tb": {"Vzz_1e21_V_per_m2": null}, "Fe1": {"Vzz_1e21_V_per_m2": 3.2, "asymmetry": 0.24, "Vzz_axis": "along a"}, "Fe2": {"Vzz_1e21_V_per_m2": 3.3, "asymmetry": 0.66, "Vzz_axis": "along a"}, "Fe3": {"Vzz_1e21_V_per_m2": 3.47, "asymmetry": 0.68, "Vzz_axis": "along a"}, "Sn1": {"Vzz_1e21_V_per_m2": 19.7, "asymmetry": 0.99}, "Sn2": {"Vzz_1e21_V_per_m2": -21.6, "asymmetry": 0.15}, "Sn3": {"Vzz_1e21_V_per_m2": 17.3, "asymmetry": 0.81}, "Sn4": {"Vzz_1e21_V_per_m2": -13.3, "asymmetry": 0.08}, "Sn5": {"Vzz_1e21_V_per_m2": -4.54, "asymmetry": 0.17}}}, "structure": {"cell": {"a": 8.969, "b": 18.713, "c": 5.424}, "sites": [["Tb", "4c", 0, 0.1283, 0.25], ["Fe", "8d", 0.25, 0.25, 0], ["Fe", "8e", 0.2468, 0, 0], ["Fe", "8g", 0.247, 0.8751, 0.25], ["Sn", "4c", 0, 0.2956, 0.25], ["Sn", "4c", 0, 0.46, 0.25], ["Sn", "4c", 0, 0.7893, 0.25], ["Sn", "4c", 0, 0.9581, 0.25], ["Sn", "8g", 0.1637, 0.6247, 0.25]], "relaxed_in": "r²SCAN", "starting_structure": "a measured one from the Crystallography Open Database"}, "ground_state": {"method": "r²SCAN", "program": "our DFT code", "energy_above_hull_meV_per_atom": 70, "magnetic_order_without_4f_moments": "antiferromagnetic", "kind_of_order_is_decided_in_this_method": false}, "notes_on_the_results": {"notes": ["In 10²¹ V/m², Vzz comes out as −2.25 (asymmetry 0.92) at Tb. That isn't given as a value, since the 4f electrons are frozen as a round shell, which leaves out their own gradient.", "By Löwdin's projections, Fe1's d orbitals hold 6.81 electrons, and dxy + dx²−y² − (dxz + dyz)/2 − dz² is +0.02, with z along the axis of Vzz; Fe2's d orbitals hold 6.80 electrons, and dxy + dx²−y² − (dxz + dyz)/2 − dz² is +0.02, with z along the axis of Vzz; Fe3's d orbitals hold 6.79 electrons, and dxy + dx²−y² − (dxz + dyz)/2 − dz² is +0.03, with z along the axis of Vzz. These counts move charge from anions to cations, so they compare only between sites with like neighbours, and to about 0.03 electron. A positive imbalance makes Vzz more positive, but uneven p orbitals, which aren't counted, often outweigh it.", "At Sn1, Sn2, Sn3, Sn4 and Sn5, a coarser mesh of k-points may change the gradient by up to a quarter, or by 0.04 × 10²¹ V/m² where it is small.", "Where the asymmetry is near 1, Vzz's sign and axis say little.", "The remaining notes are on the crystal's structure and ground state.", "The magnetic order is undecided, since the lowest states are too close to rank with confidence."]}, "run_times": {"this_property": ["Our DFT code, r²SCAN single point with electric field gradients, 2 runs (52 atoms, spin-polarised): 2.4 min (64 k-points) and 4.3 min (112 k-points) on 16 vCPUs (AMD EPYC).", "Our DFT code, r²SCAN single point (52 atoms, 96 k-points, spin-polarised): 7.7 min on 16 vCPUs (Intel Xeon).", "Together these used 3.8 vCPU-hours."]}}